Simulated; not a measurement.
{"formula": "Fe3Si", "space_group": "R-3m", "property": "relaxed structure and ground state", "method": {"name": "B3LYP", "program": "dft", "in_general": "The crystal is relaxed with density functional theory in a plane-wave PAW code, using B3LYP, a hybrid functional that was fitted to molecules, with a fifth of exact exchange, with spin. DFT starts from a learned potential's guess (PET-MAD or PET-OMat) where that lies near the starting structure, and from the starting structure too where the guess goes far. A few collinear magnetic orders are tried wherever a moment survives, and the relaxation keeps the starting symmetry unless such an order lowers it. All this is at 0 K, for perfectly ordered crystals, without zero-point energy, spin–orbit coupling, a Hubbard U or long-range dispersion forces. Here r²SCAN relaxes each crystal first and searches its magnetic orders. B3LYP then relaxes it again on a coarser k-mesh, and its energy is corrected to the usual mesh by the change that r²SCAN shows between the two. In HSE06, where we tested it, that leaves an error of about 2 meV per atom in an insulator, and up to 20 in a metal. Where both functionals give a crystal no moments and a gap of over 0.15 eV, and r²SCAN shows that the coarser mesh displaces its structure, that is corrected in the same way.", "caveats": ["In a magnetic alloy or element, B3LYP has several states of the d orbitals, and one of lower symmetry may lie below this one. In our tests in HSE06 one did in four of eight such metals, by 0.04 to 0.21 eV per atom. Opposed spins can themselves lower the symmetry and reach such a state, so the difference between the two orders may be off by as much."]}, "notes": ["In a magnetic alloy or element, B3LYP has several states of the d orbitals, and one of lower symmetry may lie below this one. In our tests in HSE06 one did in four of eight such metals, by 0.04 to 0.21 eV per atom. Opposed spins can themselves lower the symmetry and reach such a state, so the difference between the two orders may be off by as much.", "B3LYP began from r²SCAN's result, and ran on a coarser k-mesh. Its energy is corrected to the usual mesh by the change that r²SCAN shows between the two, which in a metal leaves it uncertain by 5 to 20 meV per atom."], "structure": {"cell": {"a": 4.032, "c": 21.259}, "sites": [["Fe", "3a", 0, 0, 0], ["Fe", "3b", 0, 0, 0.5], ["Fe", "6c", 0, 0, 0.125], ["Fe", "6c", 0, 0, 0.3752], ["Si", "6c", 0, 0, 0.248]], "relaxed_in": "B3LYP", "starting_structure": "a measured one from the Crystallography Open Database", "before_relaxation": {"space_group": "Fm-3m", "cell": {"a": 5.662}, "sites": [["Fe", "4a", 0, 0, 0], ["Fe", "8c", 0.25, 0.25, 0.25], ["Si", "4b", 0.5, 0.5, 0.5]]}}, "values": {"volume_Å3_per_atom": 12.47, "density_g_per_cm3": 6.51, "formation_energy_eV_per_atom": -0.025, "band_gap_eV": 0.0, "magnetic_order": "ferrimagnetic", "net_spin_moment_μB_per_formula_unit": 0.19, "largest_atomic_spin_moment_μB": 2.91}, "measured": ["Measured at an unlisted temperature, in space group Fm-3m: a = 5.662 Å (Buschow et al., Journal of Magnetism and Magnetic Materials, 1983; COD 9015475). The relaxed volume is 9.9% larger. The relaxed crystal is less symmetric than the measured one: its cell's shape differs by strains of up to 4.9%, and its atoms are displaced by up to 0.04 Å. The measured crystal has half as many atoms in its primitive cell."], "notes_on_the_results": {"notes": ["Relaxed Fe₃Si: space group R-3m, 8 atoms in the primitive cell, 12.47 Å³ per atom, 6.51 g/cm³", "The crystal began in space group Fm-3m with 4 atoms in the primitive cell, and lost some of that symmetry.", "Neighbours: Fe1 has 8 Fe (6 at 2.49 and 2 at 2.66 Å) and 6 Si at 2.95 Å. Fe2 has 8 Fe (6 at 2.49 and 2 at 2.65 Å) and 6 Si at 2.90 Å. Fe3 has 4 Si (3 at 2.48 and 1 at 2.62 Å) and 10 Fe at 2.49 to 2.93 Å. Fe4 has 10 Fe at 2.49 to 2.93 Å and 4 Si (3 at 2.50 and 1 at 2.70 Å). Si has 14 Fe at 2.48 to 2.95 Å.", "Formation energy: −0.025 eV per atom, from ferromagnetic bcc Fe (space group Im-3m) and Si (space group Fd-3m).", "Magnetism: ferrimagnetic, with a net moment of 0.19 μB per formula unit (μ₀M = 0.043 T). Spins are parallel out to 2.49 Å, and opposed in all of the Fe2–Fe4 pairs at 2.65 Å and in all of the Fe1–Fe3 pairs at 2.66 Å. The moments within atomic spheres, whose radii are about 0.4 of each atom's shortest bond and so grow with it, are Fe1 2.91, Fe2 −2.90, Fe4 2.67, Fe3 −2.53 μB. r²SCAN searched the magnetic orders from 14 collinear starts, and its best with opposed spins was then relaxed in B3LYP, as were parallel spins. In B3LYP it lies 36 meV per Fe below them, give or take 27 on these k-meshes. In r²SCAN itself, the best order with opposed spins lies 80 meV per Fe above parallel spins.", "r²SCAN had relaxed the crystal to 11.10 Å³ per atom.", "Band gap (B3LYP): none, so it is a metal."]}, "run_times": {"this_calculation": ["r²SCAN single point, 22 runs: from 2 s (4 atoms, 9×9×9 k-mesh, light settings) to 42 s (16 atoms, 490 k-points, spin-polarised) on 4 vCPUs, summing to 3.6 min.", "r²SCAN relaxation, 4 runs (spin-polarised): from 10 s (8 atoms, 500 k-points, 6 steps) to 76 s (8 atoms, 400 k-points, 7 steps) on 4 vCPUs, summing to 2.1 min.", "r²SCAN relaxation (16 atoms, 210 k-points, spin-polarised, 9 steps): 27 s on 16 vCPUs (AMD EPYC).", "r²SCAN single point (4 atoms, 9×9×9 k-mesh, spin-polarised, light settings): 39 s on 4 vCPUs (Intel Xeon 6975P-C).", "B3LYP single point, 4 runs (spin-polarised): from 38 s (4 atoms, 8×8×8 k-mesh) to 7.2 min (8 atoms, 256 k-points) on 16 vCPUs (AMD EPYC), summing to 15 min.", "B3LYP relaxation, 3 runs (spin-polarised): from 4.9 min (4 atoms, 8×8×8 k-mesh, 6 steps) to 16 min (8 atoms, 256 k-points, 7 steps) on 16 vCPUs, summing to 30 min.", "Together these used 13 vCPU-hours."]}}